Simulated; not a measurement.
{"formula": "Sr3SnSe4", "space_group": "Pmm2", "property": "phonon spectrum", "method": {"name": "harmonic phonons by finite displacements in r²SCAN+rVV10", "program": "The DFT code for the forces and phonopy 4.13 for the interpolation, with our own scripts for the force constants and sums", "known_error": "In our tests of r²SCAN on insulators without moments, the highest optical frequency at Γ, without any longitudinal shift, was typically 1.3% from the measured one (91 crystals) and the entropy at 298 K 1.2% (62), with nine in ten within about 6 and 4%, but one soft polar mode was 30% too low."}, "notes": ["The force constants are from frozen waves at 10 distinct wavevectors, on a superlattice that is at least 12 Å across. One further wave was calculated apart, and the interpolation doesn't use it.", "The LO–TO splitting is from Born charges and ε∞ found by perturbation theory with r²SCAN.", "The optical frequencies at Γ are without the shift of the longitudinal modes.", "The sums over the modes are given whether or not the crystal survives to each temperature, and leave out anharmonicity and thermal expansion.", "An instability between the calculated wavevectors could be missed, as could a weak one to a uniform strain.", "The Debye temperature is that of a Debye spectrum with the same mean frequency, and can lie far from the usual one, which rests on the sound waves.", "A negative frequency is an imaginary one.", "Wavevectors q are in the reciprocal axes of the conventional cell.", "The values leave out spin–orbit coupling."], "caution": "Some of these results are doubtful; see the notes after them.", "values": {"has_imaginary_modes": false, "highest_frequency_cm-1": 200, "optical_frequencies_at_gamma_cm-1": [40, 41, 44, 45, 60, 62, 62, 68, 99, 107, 117, 124, 147, 148, 149, 149, 150, 150, 151, 158, 169], "highest_longitudinal_frequency_at_gamma_cm-1": 200, "frequencies_at_zone_boundary_cm-1": {"q = (0, 1/2, 0)": [22, 24, 26, 26, 50, 50, 57, 61, 61, 62, 65, 103, 110, 124, 129, 142, 147, 148, 149, 150, 150, 151, 188, 191], "q = (0, 0, 1/2)": [52, 54, 64, 75, 76, 104, 105, 106, 112, 120, 120, 122, 122, 122, 123, 125, 138, 143, 150, 159, 161, 162, 166, 169], "q = (0, 1/2, 1/2)": [52, 57, 71, 81, 86, 93, 103, 104, 105, 106, 122, 122, 122, 125, 132, 134, 140, 141, 146, 147, 162, 164, 166, 177], "q = (1/2, 0, 0)": [60, 65, 68, 71, 78, 104, 106, 107, 114, 114, 120, 122, 123, 123, 124, 134, 134, 144, 150, 155, 161, 162, 165, 168], "q = (1/2, 0, 1/2)": [60, 60, 60, 63, 71, 75, 75, 83, 86, 89, 90, 102, 103, 123, 125, 125, 130, 153, 154, 155, 156, 159, 159, 162], "q = (1/2, 1/2, 0)": [61, 65, 73, 84, 86, 90, 100, 105, 106, 107, 123, 123, 124, 128, 133, 138, 138, 140, 141, 147, 160, 164, 165, 176], "q = (1/2, 1/2, 1/2)": [61, 63, 68, 75, 77, 77, 78, 87, 88, 91, 95, 96, 97, 103, 103, 139, 141, 153, 153, 157, 157, 158, 158, 164]}, "dispersion_cm-1": {"(ζ, 0, 0)": {"ζ = 0": [0, 0, 0, 40, 42, 44, 45, 62, 62, 68, 99, 101, 107, 117, 124, 148, 149, 149, 150, 150, 151, 158, 169, 190], "ζ = 1/8*": [16, 24, 29, 46, 52, 52, 52, 68, 75, 76, 98, 103, 110, 119, 123, 136, 145, 148, 148, 150, 158, 166, 172, 189], "ζ = 1/4*": [33, 47, 48, 55, 64, 70, 80, 83, 92, 100, 102, 111, 117, 124, 126, 130, 142, 143, 144, 146, 159, 171, 176, 185], "ζ = 3/8*": [51, 58, 60, 69, 83, 87, 92, 97, 104, 115, 116, 120, 125, 132, 133, 133, 137, 138, 140, 142, 159, 166, 173, 178], "ζ = 1/2": [60, 65, 68, 71, 78, 104, 106, 107, 114, 114, 120, 122, 123, 123, 124, 134, 134, 144, 150, 155, 161, 162, 165, 168]}, "(0, ζ, 0)": {"ζ = 0": [0, 0, 0, 40, 41, 44, 45, 60, 62, 62, 88, 104, 107, 117, 138, 147, 148, 149, 149, 150, 151, 158, 164, 200], "ζ = 1/8*": [6, 6, 16, 38, 39, 46, 46, 60, 62, 62, 87, 101, 109, 117, 138, 147, 148, 149, 149, 150, 151, 152, 170, 199], "ζ = 1/4*": [12, 13, 31, 35, 35, 48, 48, 61, 62, 62, 83, 100, 110, 118, 139, 143, 147, 148, 149, 150, 150, 151, 177, 197], "ζ = 3/8*": [18, 19, 30, 30, 46, 50, 50, 61, 62, 62, 74, 102, 110, 121, 134, 141, 147, 148, 149, 150, 150, 151, 183, 194], "ζ = 1/2": [22, 24, 26, 26, 50, 50, 57, 61, 61, 62, 65, 103, 110, 124, 129, 142, 147, 148, 149, 150, 150, 151, 188, 191]}, "(0, 0, ζ)": {"ζ = 0": [0, 0, 0, 41, 42, 44, 45, 60, 62, 63, 68, 99, 112, 121, 124, 147, 149, 149, 150, 150, 151, 158, 169, 189], "ζ = 1/8*": [-11, 19, 35, 41, 51, 53, 54, 67, 75, 77, 82, 96, 114, 123, 123, 136, 144, 145, 147, 148, 157, 164, 173, 188], "ζ = 1/4*": [20, 38, 54, 55, 64, 73, 82, 84, 87, 102, 102, 105, 119, 122, 127, 131, 139, 141, 142, 144, 159, 167, 176, 184], "ζ = 3/8*": [43, 50, 59, 69, 81, 88, 93, 98, 108, 116, 117, 119, 122, 127, 130, 131, 132, 139, 142, 148, 159, 164, 173, 178], "ζ = 1/2": [52, 54, 64, 75, 76, 104, 105, 106, 112, 120, 120, 122, 122, 122, 123, 125, 138, 143, 150, 159, 161, 162, 166, 169]}}, "density_of_states": {"bin_width_cm-1": 10, "percent_of_modes": [0, 0, 1, 1, 3, 6, 7, 6, 7, 7, 7, 6, 9, 8, 11, 12, 4, 2, 2, 0]}, "mean_frequency_cm-1": 112, "mean_frequency_by_element_cm-1": {"Sr": 117, "Sn": 78, "Se": 117}, "debye_temperature_of_the_mean_frequency_K": 216, "widest_gap_cm-1": 0, "zero_point_energy_meV_per_atom": 20.9, "vibrational_free_energy_meV_per_atom": {"50 K": 20, "100 K": 14, "200 K": -13, "298 K": -52, "600 K": -214, "1000 K": -490}, "vibrational_entropy_J_per_K_mol_atoms": {"50 K": 6.4, "100 K": 17.6, "200 K": 32.9, "298 K": 42.4, "600 K": 59.6, "1000 K": 72.3}, "isochoric_heat_capacity_J_per_K_mol_atoms": {"50 K": 11.7, "100 K": 19.9, "200 K": 23.5, "298 K": 24.3, "600 K": 24.8, "1000 K": 24.9}, "isochoric_specific_heat_at_298_K_J_per_g_K": 0.278, "mean_on_site_force_constant_N_per_m": {"Sr": 78, "Sn": 52, "Se": 70}, "rms_displacement_along_one_axis_at_298_K_Å": null, "rms_displacement_along_one_axis_at_0_K_Å": null, "rms_displacement_by_axis_at_298_K_Å": null}, "structure": {"cell": {"a": 4.365, "b": 12.399, "c": 4.412}, "sites": [["Sr", "1a", 0, 0, 0], ["Sr", "2h", 0.5, 0.2528, 0.4968], ["Sn", "1b", 0, 0.5, 0.014], ["Se", "1c", 0.5, 0, 0.4998], ["Se", "1d", 0.5, 0.5, 0.4311], ["Se", "2g", 0, 0.2526, 0.9985]], "relaxed_in": "r²SCAN+rVV10", "starting_structure": "a calculated one from the Open Quantum Materials Database"}, "ground_state": {"method": "r²SCAN+rVV10", "program": "dft", "energy_above_hull_meV_per_atom": 20, "magnetic_order": "none"}, "notes_on_the_results": {"notes": ["No mode is imaginary at the wavevectors that were calculated. Between them the interpolation dips to 11i cm⁻¹ in a few modes, which is probably its own error. Calculated directly at q = (0, 0, 1/6), where it gave 11i, the lowest mode is 24 cm⁻¹. At its other dips, calculated directly, the lowest mode is 37 cm⁻¹ at q = (0, 1/2, 1/6).", "The zone's boundary is listed only where a wave doubles the cell. The softest mode there has 53% of its kinetic energy on Sr and 47% on Se, and moves the atoms mostly along c.", "The spectrum has no gap wider than 6 cm⁻¹.", "The displacements are unsettled and may be far off, and the sums at 50 to 200 K are less sure than the rest, since they rest on the longest waves, which the interpolation makes too soft.", "The dispersion's lines are in the reciprocal axes of the conventional cell, and run from Γ up to the wave that doubles the primitive cell. A point with * is interpolated, which is least sure for the lowest branches, and can make a real mode imaginary. At ζ = 0 the longitudinal modes have their shift for that direction. Here the interpolation may well make the lowest modes too soft.", "The remaining notes are on the crystal's structure and ground state.", "At its size, the gap in r²SCAN+rVV10 is typically 20 to 40% too narrow, by our tests, and can be under half the real one."]}, "run_times": {"this_property": ["r²SCAN+rVV10 single point, 3 runs (8 atoms): from 47 s (256 k-points) to 96 s (252 k-points) on 4 vCPUs, summing to 3.3 min.", "r²SCAN+rVV10 single point, 108 runs: from 11 s (8 atoms, 256 k-points) to 5.1 min (48 atoms, 42 k-points) on 16 vCPUs, summing to 2.3 h.", "r²SCAN DFPT permittivity and Born charges with their ground state (8 atoms, 100 k-points, 243-point k-mesh for the density and further k-points of its own for the field's response): 90 s on 16 vCPUs (AMD EPYC).", "phonopy, phonon spectrum and thermal properties from given force constants (8 atoms): 2 s on 4 vCPUs (Intel Xeon).", "phonopy, phonon density of states from given force constants (8 atoms): 1 s on 4 vCPUs (Intel Xeon).", "phonopy, phonon dispersion from given force constants (8 atoms): 3 s on 4 vCPUs (Intel Xeon).", "Together these used 37 vCPU-hours."]}}